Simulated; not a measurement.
{"title": "Co-reactant's ligand exchange, on hydroxylated α-Al₂O₃(0001), with 15.3 bridging OH per nm²: first SiH(NMe₂)₃ binds at O–H and loses NMe₂ as HNMe₂; and in this step H₂O replaces the grafted group's NMe₂ with OH, releasing HNMe₂", "sort": "co-reactant's ligand exchange", "process": "Steps of this sort occur in a co-reactant's half-cycle of atomic layer deposition. These molecules and this surface are one of many combinations that were calculated for comparison, and need not be a working process.", "equation": "O–SiH(NMe₂)₂* + H₂O → O–SiH(NMe₂)(OH)* + HNMe₂", "notation": "A star marks what is bound to the surface. The atoms before a grafted atom count the surface's hydrogens that its ligands have taken, and it may be bonded to more. NMe₂ is dimethylamido.", "surface": "hydroxylated α-Al₂O₃(0001), with 15.3 bridging OH per nm², carrying the product of O–H* + SiH(NMe₂)₃ → O–SiH(NMe₂)₂* + HNMe₂. Its Si atom is bonded to one O of the face's own", "molecules": ["SiH(NMe₂)₃, tris(dimethylamino)silane (3DMAS)", "H₂O, water", "HNMe₂, dimethylamine"], "series": [{"series": "on several surfaces: first SiH(NMe₂)₃ binds at X–H and loses NMe₂ as HNMe₂; and in this step H₂O replaces the grafted group's NMe₂ with OH, releasing HNMe₂", "what_changes": "the surface", "here": "hydroxylated α-Al₂O₃(0001), with 15.3 bridging OH per nm²"}, {"series": "on hydroxylated α-Al₂O₃(0001), with 15.3 bridging OH per nm²: first SiHL₃ binds at O–H and loses L as HL; and in this step H₂O replaces the grafted group's L with OH, releasing HL", "what_changes": "the ligand L", "here": "NMe₂"}, {"series": "on hydroxylated α-Al₂O₃(0001), with 15.3 bridging OH per nm²: first a precursor of Si binds at O–H and loses NMe₂ as HNMe₂; and in this step H₂O replaces the grafted group's NMe₂ with OH, releasing HNMe₂", "what_changes": "the rest of the precursor", "here": "SiH(NMe₂)₃"}], "method": {"slab": "The slab was cut from the bulk crystal, with 4 Al–O₃–Al layers, of which the lowest is held. Each outer Al was replaced by three H. Its back is bare and relaxed. The cell has r²SCAN+rVV10's own lattice constants. For this record DFT relaxed all but the 35 held atoms of the slab's 173 (Al₄₉SiC₄H₃₃N₂O₈₄), in a periodic cell of 12.58 by 12.58 Å at 120° (1.37 nm²) that is 25 Å high. Any DFT that went into making the slab beforehand, as for its lattice constants, was done in our DFT code, another plane-wave PAW code.", "dft": "Plane-wave PAW DFT in VASP 6.6.1, with a cutoff of 500 eV, the Γ point alone, Gaussian smearing of 0.01 eV and a dipole correction. Each gas is one molecule in a box, at the same cutoff. The PAW datasets are VASP's Al, C_GW_new, H_GW, N_GW_new, O_GW_new and Si, whose projectors are applied in real space on slabs. Structures were converged on r²SCAN+rVV10's own forces, to 0.03 eV/Å unless a doubt says otherwise, by our optimiser, in which a learned potential only chooses the next point. Each energy is then a single point from a fresh start, with its total moment held at a whole number. Where a closed shell on a slab had orbitals that polarise easily, or a narrow gap, a start with opposed moments was tried too, and a triplet if that won, if the gap was narrow or, in r²SCAN+rVV10, if one atom had filled and empty levels close together. A molecule with a small gap was tried at other total moments. Other methods began from r²SCAN+rVV10's moments, and on a slab kept an open shell's total. The lowest state is given, and that search can miss a lower one. The values in HSE06-D3(BJ), rev-vdW-DF2 and RPBE are such single points on r²SCAN+rVV10's structures, and not those methods' own minima or saddles. RPBE has no dispersion term, so can put a state that dispersion binds, as it does a large adsorbed molecule, far too high. Short launches in RPBE start each run, seed its spins, and print the charges of r²SCAN+rVV10's orbitals, which they then hold still. Their energies and forces, of which VASP can warn, aren't used.", "search": "Paths were searched with the potential PET-MAD (PET-MAD-S 1.6, learned from r²SCAN without spin), with D3(BJ) added. From 6 choices of reacting atoms it relaxed 196 poses with the bonds half made, tried to climb from 32 of them to saddles, and drove the bonds from 20 other starts, and found 25 paths, repeats included. The choices were of these sorts: at the grafted Si, with the molecule's hydrogen going straight to the NMe₂; at the grafted Si, with the molecule's proton passed on by an OH bonded to two Al. A second learned potential made 142 further searches for saddles and relaxed 200 poses of the adsorbed gas. 5 of the lowest paths were then tried in DFT. The record gives one that runs downhill from the gas if there is one, and otherwise the lowest, preferring those without side reactions. Each saddle has a negative curvature in DFT, and was followed down on both sides. A lower path, or another reaction altogether, may exist. Any barrier between the gas and the path's start wasn't searched for in DFT.", "zero_point_terms": "They are harmonic, from the vibrations of 16 atoms at and around the reacting bonds, with all the others held. Each is for r²SCAN+rVV10's own states, and needn't suit a method whose value is between others. DFT's are from central differences of 0.03 Å, which soften the turning of an X–H, so that a free H₂'s or HF's reads up to about 200i cm⁻¹. "}, "known_errors": ["This sort of step missed our check against measurements. Against 4 measured apparent activation energies, of silanes with silica's OH and of water with Al–CH₃, with zero-point terms added, r²SCAN+rVV10 was off by 0.27 eV on average (31% of their mean size), and too low in 2. On the same structures the error was 0.26 eV (30%) in HSE06-D3(BJ), 0.28 eV (33%) in rev-vdW-DF2, 0.48 eV (56%) in RPBE. Of 5 differences over 0.3 eV between those cases, r²SCAN+rVV10 had the right sign in 3, and was off by 0.45 eV (55%) on average. One reference was measured in supercritical CO₂, and one is our slope through two measured rates. No barrier of a metal precursor, or on a nitride, was checked. As a rough test of energies, one molecule's ligand exchanges in r²SCAN+rVV10 released this share of a whole cycle's measured heat, which includes the film's condensation: 72% for Al₂O₃. These checks, and any counts of repeated searches, are from calculations in our DFT code, another code. On our DFT code's structures for 81 cases, VASP's barriers and energies differed from that code's by a mean 0.016 eV in r²SCAN+rVV10 (1.4% of their mean size), by 0.009 eV or less in HSE06-D3(BJ) and RPBE (under 1%), and by 0.031 eV in rev-vdW-DF2 (3%). In the 38 quickest of 64 cases that were repeated whole, r²SCAN+rVV10's values differed by a median 0.013 eV (1%). But three of those searches ended with another path or site, and had values up to fourfold, or 1.5 eV, apart.", "In 97 random steps of this kind, searched with one potential, a second search with twice the tries found a path more than 0.1 eV lower, or one with no barrier, in 16, where barriers averaged 0.9 eV. Three slower ones hadn't ended, and neither search can find a mechanism that wasn't among its routes.", "In our DFT code, a finer k-mesh moved barriers and reaction energies by under 0.01 eV on average (under 1%), and by 0.17 eV at most.", "Energies are electronic ones, extrapolated to no smearing, with no zero-point, thermal or entropy terms and no spin–orbit coupling. They hold for this slab and coverage, and the slab's size wasn't varied for this case."], "doubts": ["Some of these results are doubtful; see the notes after them."], "reacting_bonds": {"site_and_mechanism": "at the grafted Si, with the molecule's hydrogen going straight to the NMe₂", "bonds_to_form": ["H175–N166", "Si154–O174"], "bonds_to_break": ["O174–H175"], "bonds_free_to_break_or_stay": ["Si154–N166"]}, "outcome": "One saddle was found on the path.", "values": [{"quantity": "barrier", "definition": "The energy of the saddle less that of the adsorbed complex. The path itself starts 0.54 eV above the latter, and no barrier between those two was calculated.", "eV": {"r²SCAN+rVV10": 1.93, "HSE06-D3(BJ)": 2.01, "rev-vdW-DF2": 1.82, "RPBE": 1.88}, "agreement": "The slab's 3 methods with dispersion span 0.19 eV, or 10% of r²SCAN+rVV10's value.", "zero_point_term_to_add_eV": {"r²SCAN+rVV10": -0.02}}, {"quantity": "saddle's energy from the gas", "definition": "The energy of the saddle less that of the reactants apart. It's negative where the saddle lies below the gas's level.", "eV": {"r²SCAN+rVV10": 1.22, "HSE06-D3(BJ)": 1.35, "rev-vdW-DF2": 1.16, "RPBE": 1.61}, "agreement": "The slab's 3 methods with dispersion agree on the sign, and span 0.19 eV, or 16% of r²SCAN+rVV10's value. RPBE, without dispersion, has the same sign as r²SCAN+rVV10.", "zero_point_term_to_add_eV": {"r²SCAN+rVV10": 0.06}}, {"quantity": "reverse barrier", "definition": "The energy of the saddle less that of the path's end.", "eV": {"r²SCAN+rVV10": 2.6, "HSE06-D3(BJ)": 2.65, "rev-vdW-DF2": 2.42, "RPBE": 2.69}, "agreement": "The slab's 3 methods with dispersion span 0.23 eV, or 9% of r²SCAN+rVV10's value.", "zero_point_term_to_add_eV": {"r²SCAN+rVV10": -0.09}}, {"quantity": "adsorption energy", "definition": "The energy of the adsorbed complex less that of the reactants apart. It's negative where the gas binds, before it reacts. Only places near the reacting sites were searched.", "eV": {"r²SCAN+rVV10": -0.7, "HSE06-D3(BJ)": -0.66, "rev-vdW-DF2": -0.66, "RPBE": -0.27}, "agreement": "The slab's 3 methods with dispersion agree on the sign, and span 0.04 eV, or 6% of r²SCAN+rVV10's value. RPBE, without dispersion, has the same sign as r²SCAN+rVV10.", "zero_point_term_to_add_eV": {"r²SCAN+rVV10": 0.08}}, {"quantity": "reaction energy", "definition": "The energy of the products apart less that of the reactants apart. It's negative where the step releases energy. The surface after was relaxed from this path's end, and may not be in its lowest form.", "eV": {"r²SCAN+rVV10": -0.71, "HSE06-D3(BJ)": -0.64, "rev-vdW-DF2": -0.63, "RPBE": -1.13}, "agreement": "The slab's 3 methods with dispersion agree on the sign, and span 0.08 eV, or 11% of r²SCAN+rVV10's value. RPBE, without dispersion, has the same sign as r²SCAN+rVV10.", "zero_point_term_to_add_eV": {"r²SCAN+rVV10": 0.1}}, {"quantity": "reaction energy before anything leaves", "definition": "The energy of the path's end less that of the reactants apart.", "eV": {"r²SCAN+rVV10": -1.37, "HSE06-D3(BJ)": -1.31, "rev-vdW-DF2": -1.26, "RPBE": -1.08}, "agreement": "The slab's 3 methods with dispersion agree on the sign, and span 0.11 eV, or 8% of r²SCAN+rVV10's value. RPBE, without dispersion, has the same sign as r²SCAN+rVV10.", "zero_point_term_to_add_eV": {"r²SCAN+rVV10": 0.15}}, {"quantity": "desorption energy of what leaves", "definition": "The energy of the products apart less that of the path's end. It includes the surface's relaxation afterwards, and no barrier to it was searched for.", "eV": {"r²SCAN+rVV10": 0.66, "HSE06-D3(BJ)": 0.67, "rev-vdW-DF2": 0.63, "RPBE": -0.05}, "agreement": "The slab's 3 methods with dispersion agree on the sign, and span 0.04 eV, or 6% of r²SCAN+rVV10's value. RPBE, without dispersion, has the opposite sign to r²SCAN+rVV10.", "zero_point_term_to_add_eV": {"r²SCAN+rVV10": -0.05}}], "rate_constants": {"about": "log₁₀ of rates in s⁻¹ over one saddle at one site, by harmonic transition-state theory. Each takes its method's energies, and r²SCAN+rVV10's quantum vibrations of the atoms that the zero-point terms cover, with those under 50 cm⁻¹ raised to that. The spread is that of the methods with dispersion. It isn't the whole error, since tunnelling, other paths, anharmonic motion and the other atoms' entropy are left out. None is given where a barrier is too low for the theory, or from a molecule that the method binds by under 3kT. They haven't been checked against measurements, and aren't rates of growth or etching.", "tables": [{"of": "From the gas over the saddle. It's for a free site and an ideal gas at 1 Torr, and holds while adsorbed molecules mostly desorb again. None is given where they would mostly fill the site.", "rates": [{"celsius": 100, "log10_per_second": {"r²SCAN+rVV10": -15.2, "HSE06-D3(BJ)": -16.9, "rev-vdW-DF2": -14.3, "RPBE": -20.4}, "spread_in_decades": 2.6}, {"celsius": 200, "log10_per_second": {"r²SCAN+rVV10": -11.6, "HSE06-D3(BJ)": -12.9, "rev-vdW-DF2": -10.9, "RPBE": -15.7}, "spread_in_decades": 2.0}, {"celsius": 300, "log10_per_second": {"r²SCAN+rVV10": -9.2, "HSE06-D3(BJ)": -10.3, "rev-vdW-DF2": -8.7, "RPBE": -12.6}, "spread_in_decades": 1.6}, {"celsius": 400, "log10_per_second": {"r²SCAN+rVV10": -7.5, "HSE06-D3(BJ)": -8.5, "rev-vdW-DF2": -7.1, "RPBE": -10.4}, "spread_in_decades": 1.4}]}, {"of": "From the adsorbed complex over the saddle. The molecule can desorb instead, so this doesn't rank gases by how readily they react.", "rates": [{"celsius": 100, "log10_per_second": {"r²SCAN+rVV10": -13.6, "HSE06-D3(BJ)": -14.6, "rev-vdW-DF2": -12.2, "RPBE": -12.9}, "spread_in_decades": 2.4}, {"celsius": 200, "log10_per_second": {"r²SCAN+rVV10": -8.2, "HSE06-D3(BJ)": -9.0, "rev-vdW-DF2": -7.1, "RPBE": -7.6}, "spread_in_decades": 1.9}, {"celsius": 300, "log10_per_second": {"r²SCAN+rVV10": -4.6, "HSE06-D3(BJ)": -5.3, "rev-vdW-DF2": -3.7, "RPBE": -4.2}, "spread_in_decades": 1.6}, {"celsius": 400, "log10_per_second": {"r²SCAN+rVV10": -2.1, "HSE06-D3(BJ)": -2.7, "rev-vdW-DF2": -1.4, "RPBE": -1.8}, "spread_in_decades": 1.3}]}, {"of": "Backwards from the path's end over the saddle. The molecule can desorb instead, so this doesn't rank gases by how readily they react.", "rates": [{"celsius": 100, "log10_per_second": {"r²SCAN+rVV10": -21.5, "HSE06-D3(BJ)": -22.3, "rev-vdW-DF2": -19.1, "RPBE": null}, "spread_in_decades": 3.2}, {"celsius": 200, "log10_per_second": {"r²SCAN+rVV10": -14.3, "HSE06-D3(BJ)": -14.9, "rev-vdW-DF2": -12.4, "RPBE": null}, "spread_in_decades": 2.5}, {"celsius": 300, "log10_per_second": {"r²SCAN+rVV10": -9.6, "HSE06-D3(BJ)": -10.1, "rev-vdW-DF2": -8.0, "RPBE": null}, "spread_in_decades": 2.1}, {"celsius": 400, "log10_per_second": {"r²SCAN+rVV10": -6.2, "HSE06-D3(BJ)": -6.7, "rev-vdW-DF2": -4.9, "RPBE": null}, "spread_in_decades": 1.8}]}]}, "notes": ["A separate search over sites and conformers found no product of this equation alone that lies more than 0.05 eV below this path's.", "HSE06-D3(BJ)'s exact exchange is on VASP's coarser grid (PRECFOCK = Fast). "], "states": {"about": "All of these are r²SCAN+rVV10's, unless a key names another method. An atom's number is its place in the cell, and a bonded neighbour is any atom within about 1.3 times the sum of the covalent radii, which at a saddle can be a mere contact. Energies count from the surface before the step, with any arriving gas far away. An imaginary wavenumber is from DFT's curvature along a direction that the optimiser's model gave, so its size is roughly a lower limit. Stiff vibrations are the harmonic ones above 1300 cm⁻¹, of the atoms around the reacting bonds alone. A slab's gap and edges are those of the whole thin slab at its k-points, surface states and underside included, so they aren't the material's own. Where a molecule has no bound empty level, its LUMO is a state of its box. The dipole is the whole cell's, and is positive where its positive end is on top. Bader's charges are from VASP's smooth valence density, in basins that critic2 found, and in tests lay up to 0.23 e from those of our DFT code (about 6% of Si's, and 10% of H's). ", "in_order": [{"state": "the surface before the step", "is": "a minimum", "lengths_Å": {"Si154–N166": 1.75}, "bonded_neighbours_Å": {"Si154": "H155 1.48, O114 1.63, N157 1.74, N166 1.75", "N166": "C165 1.46, C167 1.46, Si154 1.75"}, "bader_charges_e": {"Si154": 3.02, "N166": -1.53}, "gap_eV": {"r²SCAN+rVV10": 4.38, "HSE06-D3(BJ)": 4.94}, "band_edges_from_the_vacuum_eV": {"r²SCAN+rVV10": {"highest_filled": -4.97, "lowest_empty": -0.59}, "HSE06-D3(BJ)": {"highest_filled": -5.63, "lowest_empty": -0.69}}, "dipole_e_Å": 0.94}, {"state": "the arriving gas", "is": "a molecule of H₂O", "lengths_Å": {"O174–H175": 0.96}, "stiff_vibrations_per_cm": [1629, 3778, 3882], "bonded_neighbours_Å": {"O174": "H175 0.96, H176 0.96", "H175": "O174 0.96"}, "bader_charges_e": {"O174": -1.25, "H175": 0.62}, "homo_lumo_gap_eV": {"r²SCAN+rVV10": 7.19, "HSE06-D3(BJ)": 7.95}}, {"state": "the adsorbed complex", "is": "a minimum off the path, the lowest that was found with the gas whole, which may lie at another site", "energy_eV": -0.7, "lengths_Å": {"O174–H175": 1.0, "H175–O127": 1.64, "O174–H134": 1.99}, "bonded_neighbours_Å": {"O127": "H149 0.98, Al108 1.83, Al99 1.95", "H134": "O113 0.96", "O174": "H176 0.96, H175 1.00", "H175": "O174 1.00"}, "bader_charges_e": {"O127": -1.51, "H134": 0.66, "O174": -1.33, "H175": 0.68, "sum over the atoms from the gas": -0.03}, "gap_eV": {"r²SCAN+rVV10": 4.33, "HSE06-D3(BJ)": 4.88}, "dipole_e_Å": 0.96}, {"state": "the path's start", "is": "a minimum", "energy_eV": -0.16, "lengths_Å": {"H175–N166": 1.93, "Si154–O174": 3.56, "O174–H175": 0.98, "Si154–N166": 1.74}}, {"state": "the saddle", "is": "a saddle", "energy_eV": 1.22, "lengths_Å": {"H175–N166": 1.1, "Si154–O174": 2.18, "O174–H175": 1.46, "Si154–N166": 1.9}, "angles_deg": {"O174–H175–N166": 134, "Si154–N166–H175": 86, "H175–O174–Si154": 68, "N166–Si154–O174": 70}, "imaginary_wavenumber_per_cm": 283, "bonded_neighbours_Å": {"Si154": "H155 1.47, O114 1.69, O174 2.18, N157 1.77, N166 1.90", "N166": "H175 1.10, C165 1.48, C167 1.48, Si154 1.90", "O174": "H176 0.96, Si154 2.18", "H175": "N166 1.10"}, "bader_charges_e": {"Si154": 2.98, "N166": -1.42, "O174": -1.34, "H175": 0.56}, "gap_eV": {"r²SCAN+rVV10": 4.36, "HSE06-D3(BJ)": 4.95}, "dipole_e_Å": 0.61}, {"state": "the path's end", "is": "a minimum", "energy_eV": -1.37, "lengths_Å": {"H175–N166": 1.01, "Si154–O174": 1.65, "O174–H175": 4.4, "Si154–N166": 5.15}, "bonded_neighbours_Å": {"Si154": "H155 1.48, O114 1.63, O174 1.65, N157 1.72", "N166": "H175 1.01, C165 1.46, C167 1.46", "O174": "H176 0.99, Si154 1.65", "H175": "N166 1.01"}, "bader_charges_e": {"Si154": 3.05, "N166": -1.15, "O174": -1.49, "H175": 0.4}, "gap_eV": {"r²SCAN+rVV10": 4.69, "HSE06-D3(BJ)": 5.24}, "dipole_e_Å": 0.86}, {"state": "the surface after the step", "is": "a minimum", "lengths_Å": {"Si154–O174": 1.65}, "stiff_vibrations_per_cm": [2206, 3290], "bonded_neighbours_Å": {"Si154": "H155 1.48, O114 1.64, O174 1.65, N157 1.72", "O174": "H176 0.99, Si154 1.65"}, "bader_charges_e": {"Si154": 3.05, "O174": -1.48}, "gap_eV": {"r²SCAN+rVV10": 4.7, "HSE06-D3(BJ)": 5.32}, "band_edges_from_the_vacuum_eV": {"r²SCAN+rVV10": {"highest_filled": -5.48, "lowest_empty": -0.79}, "HSE06-D3(BJ)": {"highest_filled": -6.15, "lowest_empty": -0.83}}, "dipole_e_Å": 0.61}, {"state": "the leaving gas", "is": "a molecule of C₂H₇N", "lengths_Å": {"H175–N166": 1.01}, "bonded_neighbours_Å": {"N166": "H175 1.01, C167 1.45, C165 1.45", "H175": "N166 1.01"}, "bader_charges_e": {"N166": -1.14, "H175": 0.39}, "homo_lumo_gap_eV": {"r²SCAN+rVV10": 5.13, "HSE06-D3(BJ)": 5.61}}]}, "structures": {"about": "Positions in Å of the reacting groups and the atoms that hold them, with the vacuum along +z. The slab is periodic in its plane, so two bonded atoms may be printed a cell apart. The minima and saddles are r²SCAN+rVV10's.", "the path's start": "O114 1.53 6.76 12.81; Si154 1.77 6.57 14.43; H155 3.19 6.63 14.80; N157 1.18 5.02 14.99; C165 -0.36 8.11 15.56; N166 1.07 7.84 15.40; C167 1.86 9.02 15.72; H168 -0.96 7.29 15.16; H169 -0.64 9.03 15.02; H170 -0.61 8.23 16.62; H171 1.68 9.33 16.76; H172 2.92 8.82 15.60; H173 1.61 9.86 15.06; O174 1.42 6.53 17.97; H175 1.37 6.96 17.10; H176 1.91 7.14 18.53", "the saddle": "O114 1.51 6.86 13.01; Si154 1.84 6.54 14.64; H155 3.29 6.75 14.70; N157 1.18 4.92 14.91; C165 -0.66 8.06 15.41; N166 0.81 7.87 15.53; C167 1.50 9.18 15.57; H168 -1.12 7.17 14.99; H169 -0.87 8.90 14.75; H170 -1.07 8.24 16.41; H171 0.98 9.84 16.26; H172 2.52 9.02 15.93; H173 1.55 9.60 14.57; O174 2.20 6.44 16.79; H175 1.14 7.39 16.46; H176 3.05 6.76 17.08", "the path's end": "O114 1.64 6.67 12.72; Si154 1.83 6.66 14.34; H155 3.24 6.45 14.75; N157 0.94 5.42 15.13; C165 -4.48 8.12 15.63; N166 -3.08 7.82 15.36; C167 -2.20 8.94 15.70; H168 -5.11 7.26 15.40; H169 -4.80 8.93 14.97; H170 -4.66 8.43 16.67; H171 -2.37 9.31 16.72; H172 -1.16 8.63 15.61; H173 -2.38 9.76 15.00; O174 1.33 8.14 14.87; H175 -2.80 7.01 15.90; H176 1.70 8.79 14.23"}, "notes_on_the_results": {"doubts": ["The path's start lies 0.54 eV above the adsorbed complex. No path up to it was converged, so a higher saddle may lie there. Or a much easier way may start from that complex."]}, "run_times": ["search for the lowest product with the learned potential PET-MAD and D3(BJ), 2 runs (176 to 183 atoms): 442 to 1,215 s each on 16 vCPUs (AMD EPYC).", "first guesses at the step's saddles with the learned potential PET-MAD and D3(BJ), 2 runs (176 to 183 atoms): 1,073 to 1,132 s each on 16 vCPUs (AMD EPYC).", "relaxations with a learned potential, and not DFT, 3 runs (166 to 176 atoms): 21 to 72 s each on one shared H100.", "checks of the proposed structures with the learned potential PET-MAD and D3(BJ), 3 runs (176 to 183 atoms): 73 to 300 s each on 8 vCPUs (AMD EPYC).", "r²SCAN+rVV10 relaxation in VASP, with the learned potential PET-MAD choosing the steps (154 atoms): 700 s on 16 vCPUs (AMD EPYC).", "r²SCAN+rVV10 single point in VASP, after a rough start in RPBE, 18 runs (154 to 176 atoms): 270 to 648 s each on 32 vCPUs (AMD EPYC, Intel Xeon).", "r²SCAN+rVV10 relaxation of a molecule in VASP, with the learned potential PET-MAD choosing the steps, 4 runs (3 to 29 atoms): 92 to 1,168 s each on 8 vCPUs (AMD EPYC, Intel Xeon).", "r²SCAN+rVV10 single point of a molecule in VASP, after a rough start in RPBE, 4 runs (3 to 29 atoms): 86 to 243 s each on 8 vCPUs (AMD EPYC, Intel Xeon).", "r²SCAN+rVV10 relaxation in VASP, with the learned potential PET-MAD choosing the steps, 14 runs (166 to 176 atoms): 302 to 1,075 s each on 32 vCPUs (AMD EPYC, Intel Xeon).", "search for the step's paths with the learned potential PET-MAD and D3(BJ) (176 atoms): 10,181 s on 16 vCPUs (AMD EPYC).", "searches for saddles and their ends with a learned potential, and not DFT, 3 runs (176 atoms): 16 to 432 s each on one shared H100.", "turning groups about their bonds, with no energies: 6 s on 4 vCPUs (AMD EPYC).", "r²SCAN+rVV10 search for saddles and their ends in VASP, with the learned potential PET-MAD choosing the steps (176 atoms): 11,070 s on 32 vCPUs (Intel Xeon).", "rev-vdW-DF2 single point of a molecule in VASP, after a rough start in RPBE, 2 runs (3 to 10 atoms): 31 to 63 s each on 8 vCPUs (AMD EPYC).", "RPBE single point of a molecule in VASP, after a rough start in RPBE, 2 runs (3 to 10 atoms): 17 to 35 s each on 8 vCPUs (AMD EPYC).", "HSE06-D3(BJ) single point of a molecule in VASP, after a rough start in RPBE, 2 runs (3 to 10 atoms): 25 to 32 s each on 8 vCPUs (AMD EPYC).", "rev-vdW-DF2 single point in VASP, after a rough start in RPBE, 5 runs (166 to 176 atoms): 278 to 439 s each on 16 vCPUs (AMD EPYC, Intel Xeon).", "RPBE single point in VASP, after a rough start in RPBE, 5 runs (166 to 176 atoms): 215 to 438 s each on 16 vCPUs (AMD EPYC, Intel Xeon).", "HSE06-D3(BJ) single point in VASP, after a rough start in RPBE, 5 runs (166 to 176 atoms): 580 to 1,176 s each on 32 vCPUs (AMD EPYC, Intel Xeon).", "r²SCAN+rVV10 force constants by finite differences in VASP, 5 runs (166 to 176 atoms): 3,029 to 12,402 s each on 32 vCPUs (AMD EPYC, Intel Xeon).", "r²SCAN+rVV10 force constants by finite differences in VASP, 2 runs (3 to 10 atoms): 363 to 2,690 s each on 8 vCPUs (AMD EPYC)."]}